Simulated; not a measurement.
{"property": "adsorption energy", "adsorbate": "ZrCp2Cl2", "adsorbate_name": "dichlorobis(cyclopentadienyl)zirconium", "adsorbate_formula": "C10H10Cl2Zr", "surface": "α-cristobalite SiO₂(101) with 4.9 single silanols per nm²", "series": ["Adsorption of compounds of Zr on α-cristobalite SiO₂(101) with 4.9 single silanols per nm², changing the ligands", "Adsorption of the compounds MCp2Cl2 on α-cristobalite SiO₂(101) with 4.9 single silanols per nm², changing the central atom M", "Adsorption of ZrCp2Cl2 on the metals, nitrides and oxides that meet in selective deposition, changing the surface"], "definition": "The energy of the slab with one adsorbate, less those of the relaxed clean slab and the free adsorbate, so that a negative one means binding. It has no zero-point, thermal or spin–orbit term.", "method": "Plane-wave PAW DFT, with a dipole correction and Gaussian smearing of 0.01 eV, extrapolated to none. r²SCAN+rVV10 relaxed the slabs at a cutoff of 570 eV with the Γ point. rev-vdW-DF2, RPBE-D3, HSE06-D3 and ωB97M-V are self-consistent single points on those structures, at 510 eV (570 for ωB97M-V). D3 is the dftd3 library's, with zero damping for RPBE and Becke–Johnson damping for HSE06. The free adsorbate is in a box, at Γ, relaxed from a conformer that the learned potential OrbMol chose. The DFT code's cutoffs are the middle of a smooth edge, and its single points have its search for lower electronic states. The slab's runs have no spin, and that with the adsorbate was tested for a magnetic state.", "slab": "The slab was cut from the bulk crystal, with two sheets of tetrahedra. Its lowest layers are held at the bulk's places, and their cut bonds are capped with H. Its top was annealed with the learned potential PET-MAD-S 1.6, and r²SCAN+rVV10 then chose among several forms. Its cell has 64 O, 32 Si and 16 H, and one adsorbate on one side, which is 0.61 per nm².", "search": "The learned potential PET-MAD with D3 and another learned potential proposed poses from 240 starts and 48 further moves. DFT took a few steps in 14 trials, and went on to relax 4. The search was for the whole molecule, and didn't look for its reactions, whose products may lie much lower. A further search with PET-MAD, from 80 more starts, let the molecule's ligands slip on its metal, and DFT's trials include its best whole poses. Starts were put in contact, so a barrier may lie between the gas and a structure here.", "known_errors": "Against 14 measured energies of small molecules on hydroxylated silica, r²SCAN+rVV10 failed our check. It missed them by 0.51 eV on average (95% of their mean), mostly binding too strongly, and changes between like cases by 0.30 eV (326%). The other methods' errors in the energies were 83% in rev-vdW-DF2, 78% in RPBE-D3, 101% in HSE06-D3 and 93% in ωB97M-V. All but one of those cases set a powder against the best site of a small patch of glass, which has deep hollows and strained Si. They leave out additions across a Si–O bond, by a rule made after the first results. On quartz, the one crystal, r²SCAN+rVV10's error was 5%. None of those adsorbates had Cl or Zr. In 76 adsorptions of molecules on silicon and, less often, its oxide and nitride, mostly weak ones, the mean differences from our values corrected to CCSD(T) were 8% (0.05 eV) for r²SCAN+rVV10, 10% for rev-vdW-DF2, 12% for ωB97M-V, 15% for RPBE-D3 and 17% for HSE06-D3. In 70 random cases, two searches that were at least as thorough as this one differed by over 0.05 eV in five (by up to 1.2 eV, or about 50%), and in a sixth only one of them found a minimum with the molecule whole. So a lower structure is missed in a few per cent or more. In 25 cases, 1.3 to 2 times the area moved the energy by 0.02 eV on average (1%), and 0.19 at most. In 27 cases on nine crystalline faces, a slab half as thick again moved it by 0.01 eV on average (1%) and 0.08 at most, but on rutile TiO₂(110) the thickness moved it by up to 0.3 eV (12%).", "adsorption_energy_eV": {"r²SCAN+rVV10": -0.93, "rev-vdW-DF2": -0.8, "RPBE-D3": -0.79, "HSE06-D3": -1.01, "ωB97M-V": -0.98}, "agreement": "The 5 functionals agree on the sign. They span 0.22 eV, or 24% of r²SCAN+rVV10's value.", "log10_of_the_desorption_rate_per_s": {"about": "Only an estimate, which takes the binding energy for the barrier. Its prefactor of 1e16 per second is assumed, and could be off by two or three powers of ten. Each 0.1 eV of error in the energy is about another, and r²SCAN+rVV10 mostly binds too strongly, so the true rate is probably higher, and may lie outside the range. A reaction may come first.", "150 °C": {"r²SCAN+rVV10": 5, "range_over_the_functionals": [4, 7]}, "300 °C": {"r²SCAN+rVV10": 8, "range_over_the_functionals": [7, 9]}}, "in_r²SCAN+rVV10": {"geometry": {"about": "A bond here is a distance within 0.4 Å of the sum of two covalent radii, or 0.3 Å with H.", "binding": "No atom of it is within bonding distance of the surface. It accepts 1 hydrogen bond.", "hydrogen_bonds_ang": [{"surface O–H···Cl": 2.18}], "height_of_its_lowest_C_over_the_outermost_O_ang": 0.78, "its_most_changed_bonds_free_and_adsorbed_ang": {"Zr–Cl": [[2.419, 2.465], [2.419, 2.411]], "Zr–C": [[2.53, 2.5], [2.531, 2.505], [2.548, 2.524], [2.508, 2.527]], "C–C": [[1.408, 1.425], [1.408, 1.419], [1.42, 1.411], [1.42, 1.411]]}, "largest_move_in_the_slab_but_for_H_ang": {"O": 0.29}, "shortest_distance_to_its_periodic_images_ang": 6.87}, "parts_of_the_energy_eV": {"straining_the_slab": 0.18, "straining_the_adsorbate": 0.01, "joining_the_two_in_those_shapes": -1.12}, "rVV10's_term_within_the_whole_eV": -0.44, "bader_charges_e": {"net_on_the_adsorbate's_atoms": 0.06, "at_its_closest_bonds_before_and_after": {"surface H (which had bonds to 1 O)": [0.62, 0.63], "adsorbate Cl (which had bonds to 1 Zr)": [-0.67, -0.67]}}, "dipole_of_the_free_adsorbate_debye": 4.31, "shift_of_the_vacuum_level_on_adsorption_eV": -0.25, "other_relaxed_structures": [{"binding": "No atom of it is within bonding distance of the surface. It accepts 2 hydrogen bonds.", "energy_from_the_same_zero_eV": -0.91}], "structure": {"about": "In Å, from the slab's nearest atom, with z along the outward normal.", "cell_ang": [[12.857, 0.0, 0.0], [-2.052, 12.692, 0.0], [0.0, 0.0, 29.0]], "adsorbate": ["Zr 3.20 -0.21 2.46", "C 4.78 -2.12 2.10", "C 5.38 -1.29 3.09", "C 4.57 -1.33 4.25", "C 3.48 -2.20 3.99", "C 3.62 -2.70 2.67", "H 5.14 -2.30 1.10", "H 6.29 -0.72 2.97", "H 4.74 -0.78 5.16", "H 2.67 -2.42 4.66", "H 2.94 -3.36 2.17", "C 3.39 0.88 0.19", "C 2.71 1.83 1.00", "C 3.60 2.27 2.00", "C 4.83 1.58 1.83", "C 4.70 0.73 0.69", "H 2.97 0.37 -0.66", "H 1.68 2.13 0.88", "H 3.37 2.97 2.79", "H 5.71 1.71 2.44", "H 5.46 0.09 0.29", "Cl 1.18 -1.17 1.41", "Cl 2.16 0.80 4.38"], "nearest_atoms_of_the_slab": ["H 0.00 0.00 0.00", "H 5.04 2.91 -0.20", "O 2.24 -1.29 -2.37", "O 3.36 -2.94 -0.64", "H 0.52 -2.85 -0.47", "O 4.82 -1.15 -1.96", "O 1.09 2.09 -1.93", "O 3.57 2.21 -2.80", "H 3.41 -3.91 -0.67", "Si 3.56 -2.17 -2.06", "O 5.91 1.24 -2.42", "O -0.60 0.54 -0.54", "O 5.20 3.42 -1.00", "Si 5.84 -0.30 -2.89", "O -0.30 -3.12 -0.90", "Si 2.10 2.86 -2.93", "Si -0.20 1.12 -1.99", "Si 5.08 2.63 -2.42", "O 7.32 -0.89 -2.66", "Si 1.05 -1.26 -3.48", "O 0.06 -0.05 -3.09", "O 9.08 0.14 -0.95"]}}, "orbital_levels_from_the_vacuum_eV": {"about": "A thin slab's edges differ from a thick crystal's, and may be those of either face. An empty level within 1.2 eV of the vacuum is left out.", "r²SCAN+rVV10": {"clean_slab_over_the_whole_zone": {"highest_filled": -8.31, "lowest_empty": -1.59}, "free_adsorbate": {"highest_filled": -6.15, "lowest_empty": -2.53}, "with_the_adsorbate_on_the_mesh": {"highest_filled": -6.52, "lowest_empty": -2.98, "shares_of_those_on_the_adsorbate": [0.99, 0.99]}}, "HSE06": {"clean_slab_over_the_whole_zone": {"highest_filled": -9.17, "lowest_empty": -1.4}, "free_adsorbate": {"highest_filled": -6.6, "lowest_empty": -2.19}, "with_the_adsorbate_on_the_mesh": {"highest_filled": -6.96, "lowest_empty": -2.61, "shares_of_those_on_the_adsorbate": [0.99, 0.99]}}}, "runs_below": "They are those on the slab with its adsorbate, and any that ran out of memory. The references' had like inputs, and are left out with their warnings. The first steps were stopped after six on purpose, which the DFT code can call a failure.", "run_times": ["relaxations with a learned potential, and not DFT (135 atoms): 62 s on one shared H100.", "search for poses with the learned potential PET-MAD-S 1.6.0 and D3, 2 runs (135 atoms): 1,942 to 2,159 s each on 16 vCPUs (AMD EPYC).", "r²SCAN+rVV10 first steps from several poses in the DFT code, 4 runs (135 atoms): 272 to 557 s each on 8 vCPUs (AMD EPYC, Intel Xeon).", "r²SCAN+rVV10 relaxation, 6 runs (135 atoms): 187 to 522 s each on 8 vCPUs (AMD EPYC).", "run in the DFT code that needed more memory, 2 runs: 106 to 185 s each on 8 vCPUs (AMD EPYC).", "r²SCAN+rVV10 single point, 2 runs (135 atoms): 121 to 174 s each on 16 vCPUs (AMD EPYC, Intel Xeon).", "rev-vdW-DF2 and RPBE single points (135 atoms): 75 s on 8 vCPUs (AMD EPYC).", "HSE06 single point (135 atoms): 13 s on one H200.", "ωB97M-V single point (135 atoms): 28 s on one H200."]}